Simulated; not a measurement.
{"formula": "RbPmMgBr6", "space_group": "P-31c", "property": "band gap", "method": {"name": "HSE06, without phonons or spin–orbit coupling", "program": "our DFT code"}, "notes": ["Real 4f levels can lie within the gap, and absorb light below it.", "The remaining notes are on the crystal's structure and ground state.", "Pm is calculated as trivalent, with its 4f electrons held in the core, so their moment and levels are left out. Its PAW file is pslibrary's, regenerated with an added f projector that was set by agreement with VASP."], "structure": {"cell": {"a": 7.215, "c": 14.401}, "sites": [["Rb", "2b", 0, 0, 0], ["Pm", "2c", "1/3", "2/3", 0.25], ["Mg", "2d", "2/3", "1/3", 0.25], ["Br", "12i", 0.0196, 0.3845, 0.639]], "relaxed_in": "r²SCAN+rVV10", "starting_structure": "a calculated one from the Alexandria database"}, "values": {"band_gap_eV": 5.39, "gap_type": "direct", "valence_top_at": "Γ", "conduction_bottom_at": "Γ", "least_direct_gap_eV": 5.39}, "ground_state": {"method": "r²SCAN+rVV10", "program": "our DFT code", "energy_above_hull_meV_per_atom": 53, "band_gap_eV": 4.67, "magnetic_order_without_4f_moments": "none"}, "notes_on_the_results": {"on_the_method": {"known_error": "In our tests on ten ionic halides to which it gave 4 to 6 eV, HSE06 was 1.1 to 2.6 eV narrower than the measured band gap."}}, "run_times": {"this_property": ["Our DFT code, HSE06 single point with band energies (18 atoms, 12 k-points, bands at 4 k-points): 5.0 min on 16 vCPUs (Intel Xeon)."]}}